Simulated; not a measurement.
{"formula": "HfMnSb2", "space_group": "P-3m1", "property": "dilute substitutional solute", "of": {"solute": "Al"}, "method": {"name": "r²SCAN supercell, relaxed in a fixed cell and corrected for its strain", "program": "dft", "known_error": "In pure non-magnetic metals, plain r²SCAN missed 22 measured heats of solution by 0.13 eV on average and up to 0.5, 32 changes of volume by 0.6 Å³ and up to 3.8, with transition metals' the worst, and 18 bindings with a vacancy by 0.07 eV and up to 0.2, and all three heats at saturation were 0.3 to 0.7 eV too high; no compound was checked; no magnet was checked in this functional."}, "notes": ["One atom of Al took the place of one of Mn or Hf or Sb in a ferromagnetic supercell of 48 atoms that repeats every 10.4 Å, and the atoms were relaxed in the fixed cell. Each of three unlike sites was calculated.", "The values leave out spin–orbit coupling.", "The remaining notes are on the crystal's structure and ground state.", "r²SCAN can give a metal moments that are too large, or that the real one lacks, and can choose the wrong order."], "values": {"replaces": "Mn", "heat_of_solution_from_its_element_eV": 0.17, "chemical_potential_of_the_replaced_atom_for_that_heat_from_its_element_eV": -0.35, "heat_of_solution_at_saturation_eV": 0.54, "change_of_volume_Å3_per_solute_atom": -0.5}, "structure": {"cell": {"a": 4.076, "c": 6.513}, "sites": [["Hf", "1a", 0, 0, 0], ["Mn", "1b", 0, 0, 0.5], ["Sb", "2d", "1/3", "2/3", 0.2636]], "relaxed_in": "r²SCAN", "starting_structure": "a calculated one from the Materials Cloud three-dimensional crystals database, as copied in the data set Massive Atomic Diversity"}, "ground_state": {"method": "r²SCAN", "program": "dft", "energy_above_hull_meV_per_atom": 0, "magnetic_order": "ferromagnetic"}, "notes_on_the_results": {"notes": ["Its heat of solution on Mn is 0.17 eV, counted from fcc Al (space group Fm-3m). That is for the growth of the host that favours the solute most, with a chemical potential, counted from the element at 0 K, of −0.35 eV for Mn, in equilibrium with solid MnSb from the Materials Project and solid Hf₅Sb₉ from the Materials Project. The heat would be 0.86 eV on Hf and 1.02 eV on Sb, in the growth that favours each. So those differences needn't be site preferences. The Al prefers the site of Mn to that of Hf by 0.68 eV where the host is grown poorest in Mn or Hf, and the site of Mn to that of Sb by 0.49 eV where it is poorest in Sb. At saturation the heat on Mn is 0.54 eV, with chemical potentials, counted from the elements at 0 K, of −0.36 eV for Al and −0.34 eV for Mn, in equilibrium with solid HfSb from the Materials Project and solid AlSb from the Materials Project. The higher the heat at saturation, the less dissolves.", "With the Al on Mn, relaxing moves the nearest atoms: 6 Sb by 0.01 Å outwards; 2 Hf by 0.04 Å inwards. The Al stays on the site, and as nearest neighbours has 6 Sb at 2.82 Å and 2 Hf at 3.21 Å. By the cell's stress and the host's bulk modulus, each atom of Al would shrink the crystal by 0.5 Å³, or 2% of a mean atom's volume. The Al has next to no moment. It changes the crystal's net moment by −4.46 μB.", "On Hf the Al would change the volume by −0.2 Å³, has next to no moment, and has 6 Sb at 2.87 Å and 2 Mn at 3.11 Å. On Sb it would change the volume by −8.0 Å³, has a moment of 0.18 μB against the host's, and has 3 Mn at 2.73 Å and 3 Hf at 2.94 Å.", "No site between the atoms was calculated. Each cell was relaxed again after the Al had been pushed 0.3 Å off its place, so that no symmetry could hold it. That gained no more than 0.02 eV. A lower form may still have been missed. Zero-point motion and the entropy of vibrations are left out."]}, "run_times": {"this_property": ["Choice of a supercell: 3 s on 16 vCPUs (Intel Xeon).", "r²SCAN single point, 6 runs (spin-polarised): from 32 s (4 atoms, 1,344 k-points) to 2.7 min (48 atoms, 112 k-points) on 16 vCPUs (AMD EPYC), summing to 8.9 min.", "r²SCAN relaxation in a fixed cell, 9 runs (48 atoms, 3×3×3 k-mesh, spin-polarised): from 47 s (4 steps) to 5.0 min (5 steps) on 16 vCPUs (AMD EPYC), summing to 21 min.", "Together these used 8.0 vCPU-hours.", "Its runs, timed or not, include those on the perfect crystal, but not any shared ones behind its elements' energies and its competing phases."]}}